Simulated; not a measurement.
{"formula": "CrRh4CuIn2", "space_group": "P4/mmm", "property": "electric field gradients and quadrupole couplings", "method": {"name": "r²SCAN", "program": "dft", "known_error": "In our tests on 74 crystals, none a known magnet or with a U, 83 quadrupole couplings lay typically 10% from the measured ones, but small ones can be far off, and in four salts with nearly degenerate d orbitals Fe's Mössbauer splittings were mostly 1.6 to 3 times too large."}, "notes": ["The gradients are for atoms at rest. Vzz is the tensor's principal value of largest size. A coupling is the size of eQVzz/h, for the isotope's tabulated quadrupole moment Q (Stone, IAEA, INDC(NDS)-0833, 2021). A site's number counts its element's sites in the structure's order.", "Spin–orbit coupling is left out, which can move the gradients at and beside In. In our tests it moved some heavy elements' by next to nothing, and Bi's in Bi₂Se₃ by over half.", "The remaining notes are on the crystal's structure and ground state.", "r²SCAN puts the magnetic metals Cr, Fe and Co too low in energy beside many of their compounds, so one that has been made can seem unstable, most of all where that element is among its competing phases.", "r²SCAN can give a metal moments that are too large, or that the real one lacks, and can choose the wrong order."], "caution": "Some of these results are doubtful; see the notes after them.", "values": {"sites": {"Cr": {"Vzz_1e21_V_per_m2": 0.14, "asymmetry": 0.76, "isotope": "53Cr", "quadrupole_coupling_size_MHz": 0.508, "highest_NQR_line_MHz": 0.277}, "Rh": {"Vzz_1e21_V_per_m2": -2.91, "asymmetry": 0.99}, "Cu": {"Vzz_1e21_V_per_m2": 0.16, "asymmetry": 0.29, "Vzz_axis": "along c", "isotope": "63Cu", "quadrupole_coupling_size_MHz": 0.851, "highest_NQR_line_MHz": 0.431}, "In1": {"Vzz_1e21_V_per_m2": -1.1, "asymmetry": 0.37, "isotope": "115In", "quadrupole_coupling_size_MHz": 20.4, "highest_NQR_line_MHz": 3.37}, "In2": {"Vzz_1e21_V_per_m2": 1.05, "asymmetry": 0.09, "isotope": "115In", "quadrupole_coupling_size_MHz": 19.6, "highest_NQR_line_MHz": 3.27}}}, "structure": {"cell": {"a": 4.359, "c": 6.253}, "sites": [["Cr", "1a", 0, 0, 0], ["Rh", "4i", 0, 0.5, 0.2489], ["Cu", "1d", 0.5, 0.5, 0.5], ["In", "1b", 0, 0, 0.5], ["In", "1c", 0.5, 0.5, 0]], "relaxed_in": "r²SCAN", "starting_structure": "a calculated one from the Open Quantum Materials Database"}, "ground_state": {"method": "r²SCAN", "program": "dft", "energy_above_hull_meV_per_atom": 28, "magnetic_order": "antiferromagnetic"}, "notes_on_the_results": {"notes": ["At Cu, a coarser mesh of k-points changes the gradient by 10%.", "By Löwdin's projections, Cu's d orbitals hold 9.74 electrons, and dxy + dx²−y² − (dxz + dyz)/2 − dz² is 0.00, with z along the axis of Vzz. These counts move charge from anions to cations, so they compare only between sites with like neighbours, and to about 0.03 electron. A positive imbalance makes Vzz more positive, but uneven p orbitals, which aren't counted, often outweigh it.", "At Cr, Rh, In1 and In2, a coarser mesh of k-points may change the gradient by up to a quarter, or by 0.04 × 10²¹ V/m² where it is small.", "The gradients are those of the magnetic state, whose order, uneven filling of the orbitals or slight distortion can give a site a gradient or an asymmetry that the structure's symmetry forbids. Where it makes a site's atoms differ, the largest is given. Vzz runs from −2.91 to −2.61 at Rh. An NQR line leaves out the hyperfine field of that order, which would split it.", "Where the asymmetry is near 1, Vzz's sign and axis say little."]}, "run_times": {"this_property": ["r²SCAN single point with electric field gradients, 2 runs (16 atoms, spin-polarised): 33 s (360 k-points) and 51 s (864 k-points) on 16 vCPUs (AMD EPYC).", "r²SCAN single point (16 atoms, 360 k-points, spin-polarised): 46 s on 16 vCPUs (AMD EPYC).", "Together these used 35 vCPU-minutes."]}}